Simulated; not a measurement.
{"formula": "CsCdF3", "space_group": "Pm-3m", "property": "band gap under pressure", "method": {"name": "r²SCAN, from cells of slightly less and more volume with the shape and atoms relaxed, at 0 K", "program": "dft", "known_error": "In our tests of r²SCAN on nine mostly stiff crystals without moments, the gap's dE/d ln V was on average 1.0 eV from the measured one and its dE/dP 7 meV per GPa, though a soft crystal's error per GPa can be many times that."}, "notes": ["The remaining notes are on the crystal's structure and ground state.", "The gap of a halide in r²SCAN is typically 25 to 35% too narrow, by our tests."], "structure": {"cell": {"a": 4.476}, "sites": [["Cs", "1a", 0, 0, 0], ["Cd", "1b", 0.5, 0.5, 0.5], ["F", "3c", 0, 0.5, 0.5]], "relaxed_in": "r²SCAN", "starting_structure": "a calculated one from the Materials Project"}, "values": {"gap_slope_with_pressure_meV_per_GPa": 34.6, "gap_slope_with_log_volume_eV": -2.26, "least_direct_gap_slope_with_log_volume_eV": -6.74, "hydrostatic_bulk_modulus_GPa": 65.3}, "measured": ["Measured: bulk modulus 63.31 GPa (cubic perovskite, 298 K, adiabatic, from single-crystal elastic constants, ultrasonic pulse).", "Measured: bulk modulus 63.31 GPa (perovskite (cubic), 298 K, adiabatic, ultrasonic pulse)."], "ground_state": {"method": "r²SCAN", "program": "dft", "energy_above_hull_meV_per_atom": 0, "band_gap_eV": 4.15, "magnetic_order": "none"}, "notes_on_the_results": {"notes": ["With 2% less and more volume (steps of 0.02 in ln V), and the shape and atoms relaxed, the pressure changes by +1.37 and −1.24 GPa, which is a bulk modulus of 65.3 GPa.", "The r²SCAN gap changes by +45 meV when squeezed and by −46 meV when stretched, so dE/d ln V is −2.26 eV and dE/dP is 34.6 meV per GPa.", "The least direct gap changes by +136 meV when squeezed and by −134 meV when stretched, so its dE/d ln V is −6.74 eV and its dE/dP is 103.3 meV per GPa."]}, "run_times": {"this_property": ["r²SCAN relaxation in a fixed cell, 3 runs (5 atoms, 500 k-points, 1 step): 6 to 7 s each on 4 vCPUs (AMD EPYC), summing to 20 s.", "r²SCAN single point with band energies, 3 runs (5 atoms, 5×5×5 k-mesh, bands at 20 k-points): 6 s each on 4 vCPUs (AMD EPYC), summing to 18 s.", "Together these used 2.5 vCPU-minutes."]}}